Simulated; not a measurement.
{"material": "amorphous SiO₂/largely crystalline HfO₂ with an oxide layer of 50% Sn and 50% Zr", "family": "dipole layers between amorphous silica and largely crystalline hafnia", "design": {"dopant": "Zr", "codopant": "Sn", "share": 50}, "added_cations_1e14_per_cm2": {"Sn": 3.63, "Zr": 3.63}, "method": "Learned potentials made this structure. NEP89 quenched the two films, and PET-MAD relaxed them, and then, with every mass set to 25 u, melted the middle of the stack at 5000 K, held it at 3200 K for 4.5 ps, cooled it to 1400 K in 9 ps and then to 100 K, and relaxed it. r²SCAN at 500 eV (PAW, Γ point, dipole correction) then relaxed it for up to 12 steps, towards 0.12 eV/Å. Atoms tagged 0 stayed where the potentials put them, and those tagged 2 moved as one body. The undoped stacks' and crystalline oxides' values were calculated beforehand in the DFT code, with the same PAW files. A threshold shift is the vacuum step of a blank, which is the same stack with a layer of HfO₂, less this stack's.", "check_against_measurements": "This method missed its check: for six elements, differences between mean shifts were 0.32 V off, where 0.25 was allowed and predicting no change gives 0.44. That supports a large change's direction, and not its size. The other quantities are unchecked. No measured shift was compared for Sn. No measured shift was compared for Zr.", "limits": "There is no silicon channel, gate metal or fixed charge, and the layer was put at the interface by hand. The potentials have no explicit long-range electrostatics. PET-MAD's energies favour large dipoles more than r²SCAN's do, so it probably exaggerates differences between layers. The slab's free faces can set its gap. The melt's height is fixed by an assumed volume for each oxide, which the added thickness mostly repeats.", "note": "This is one small glass. Its step scatters from glass to glass by 0.6 to 1.2 V, depending on the layer, so only the mean of many is a prediction. A state's shares are as the DFT code divides it among the atoms, and another division would give other shares.", "zero_of_the_shifts": "The blank only adds HfO₂ to HfO₂, which should shift nothing, yet its vacuum step lies 0.26 ± 0.05 V from that of the stack with no layer, for an unknown cause. So the zero of these shifts is unsure by about that much, and those from the blank were mostly more negative than the measured ones. This layer's mean shift is negative from the blank and positive from the stack with no layer, so the calculation doesn't show which way it moves a threshold.", "threshold_shift_of_all_cells_V": {"mean": -0.092, "standard_error": 0.066, "cells": 121, "mean_from_the_stack_with_no_layer": 0.193}, "r2SCAN": {"vacuum_step_hafnia_less_silica_eV": -2.459, "slab_gap_eV": 3.393, "highest_filled_state_shares": {"Si": 0.02, "O": 0.96, "Hf": 0.0, "Sn": 0.0, "Zr": 0.01}, "lowest_empty_state_shares": {"Si": 0.0, "O": 0.47, "Hf": 0.36, "Sn": 0.15, "Zr": 0.02}, "threshold_shift_V": 1.299, "largest_force_left_eV_per_angstrom": 0.124, "dopants": {"Sn": {"effective_coordination_number": 4.99, "oxygen_bond_angstrom": 2.038, "share_of_its_oxygens_on_Si": 0.15, "share_of_its_oxygens_on_Hf": 0.65}, "Zr": {"effective_coordination_number": 5.03, "oxygen_bond_angstrom": 2.076, "share_of_its_oxygens_on_Si": 0.37, "share_of_its_oxygens_on_Hf": 0.37}}, "Si_O_Si_bridges": 44, "oxygens_on_one_Si": 8, "O_O_bonds": 0}, "structure_from_the_learned_potentials": {"cell_angstrom": [10.5, 10.5, 30.0], "elements": "Si Si O O Si O Si O Si Si O O O O O O Si O O Si O O Si O O O O O Si O O O O Si O O Si Si O O Si O Si Si O O Si Si O O O O O O Si O O O O O O O Si O O Si O Si Si O O Si O O O O O O Hf O Hf O O O Hf O O O O O O O Hf O O Hf O O O Hf O Hf Hf Hf Hf O Hf O Hf Hf O Hf O O O O O Hf O O Hf Hf O O Hf Hf O O O O O O O O O Hf Hf O O O Hf O Hf Hf O Sn O O Zr O O O Zr O Sn O O O Sn O O Zr O O O Sn Zr O", "tags": "010100001110000111011110010011111110011000011100010101100011100111101110222111122111211111221222111121221221211221212112212121111211122211211112111111111111111111111111", "positions_angstrom": [[4.026, 0.804, 6.357], [8.755, 4.794, 10.479], [7.85, 9.579, 5.511], [8.066, 6.139, 9.93], [6.425, 9.243, 6.269], [7.815, 1.216, 8.725], [9.622, 6.257, 6.186], [5.628, 2.714, 9.004], [4.988, 7.983, 11.31], [2.528, 2.587, 10.764], [1.949, 5.69, 12.294], [0.784, 2.546, 5.666], [5.471, 4.987, 5.717], [0.204, 5.222, 5.486], [9.85, 6.064, 7.805], [5.999, 7.656, 10.068], [7.022, 2.233, 9.759], [1.927, 9.903, 9.733], [6.724, 6.075, 7.778], [6.566, 6.312, 9.378], [10.207, 4.514, 9.877], [3.468, 3.857, 10.391], [0.274, 2.611, 13.002], [9.876, 7.841, 5.839], [8.093, 5.905, 5.677], [4.763, 9.592, 11.249], [2.8, 4.302, 5.605], [1.184, 4.244, 7.679], [8.822, 6.447, 12.946], [6.894, 1.669, 11.29], [1.665, 6.064, 9.481], [2.002, 2.039, 9.346], [9.213, 2.252, 12.587], [4.67, 4.011, 9.31], [5.592, 5.159, 9.944], [3.598, 0.368, 7.89], [8.024, 10.09, 8.634], [2.125, 6.596, 10.967], [5.528, 7.64, 12.819], [4.524, 2.376, 6.201], [1.084, 0.961, 5.969], [5.212, 10.276, 5.885], [9.383, 9.387, 6.081], [8.89, 9.337, 11.54], [0.396, 3.867, 14.013], [3.561, 1.463, 11.266], [1.238, 4.073, 6.067], [2.177, 0.593, 8.679], [4.113, 4.438, 7.858], [4.503, 0.606, 13.447], [6.049, 7.687, 5.87], [3.631, 7.178, 10.935], [2.629, 0.649, 5.488], [8.225, 9.415, 10.072], [7.813, 1.387, 12.642], [6.734, 9.429, 7.871], [9.28, 9.691, 7.686], [1.032, 0.646, 7.557], [7.9, 3.551, 9.981], [1.263, 2.866, 11.714], [1.108, 7.838, 11.194], [10.432, 10.447, 5.388], [4.257, 4.004, 6.3], [10.034, 6.462, 14.067], [8.933, 5.105, 12.056], [1.35, 9.416, 11.171], [10.37, 9.988, 11.434], [0.467, 5.274, 8.699], [3.836, 0.117, 12.096], [8.795, 7.824, 12.122], [2.404, 9.854, 12.322], [6.55, 6.152, 6.184], [5.471, 9.79, 23.8], [7.937, 8.371, 22.458], [2.922, 9.914, 23.914], [9.923, 0.905, 16.121], [8.871, 2.821, 20.844], [9.807, 9.588, 20.064], [1.546, 1.074, 15.523], [10.444, 9.942, 23.957], [9.773, 1.367, 23.604], [5.054, 1.356, 18.48], [0.295, 8.192, 21.997], [8.229, 1.958, 18.39], [9.54, 4.705, 23.471], [1.392, 2.699, 16.666], [9.485, 8.939, 17.634], [4.872, 9.309, 15.349], [5.236, 5.172, 21.75], [0.211, 1.137, 21.864], [3.033, 6.571, 23.841], [7.961, 4.519, 22.287], [4.252, 1.579, 20.331], [0.537, 3.03, 23.75], [8.406, 6.397, 23.932], [6.693, 9.975, 22.231], [4.543, 10.034, 20.25], [0.169, 1.14, 18.739], [5.458, 8.222, 21.747], [9.968, 2.722, 17.369], [5.501, 1.315, 21.995], [3.375, 8.206, 19.795], [4.176, 8.253, 23.352], [1.866, 3.026, 22.225], [5.871, 9.967, 18.631], [2.689, 8.28, 21.938], [1.578, 9.977, 22.307], [4.719, 6.646, 19.408], [4.228, 1.067, 23.604], [9.1, 1.073, 20.054], [0.135, 4.85, 21.747], [9.598, 8.046, 23.509], [0.346, 6.457, 23.813], [7.305, 10.398, 20.196], [2.766, 4.818, 21.997], [7.742, 8.901, 14.863], [5.754, 1.757, 24.612], [3.954, 4.797, 19.908], [7.944, 6.546, 20.657], [8.624, 2.977, 24.313], [6.902, 6.345, 22.414], [8.948, 4.731, 20.16], [8.012, 0.887, 22.883], [10.371, 4.122, 18.795], [4.296, 4.954, 23.506], [6.128, 6.295, 17.885], [9.952, 6.588, 19.213], [4.223, 8.966, 18.038], [2.219, 6.408, 20.19], [3.452, 3.031, 23.675], [6.773, 0.153, 16.874], [1.985, 7.796, 18.091], [3.483, 1.565, 15.716], [5.525, 6.783, 23.788], [2.706, 1.162, 22.083], [1.66, 6.481, 22.243], [6.415, 2.979, 18.117], [2.787, 2.959, 20.308], [5.984, 4.31, 24.292], [2.672, 4.691, 18.19], [0.775, 9.729, 18.442], [6.885, 8.167, 18.592], [8.677, 8.074, 19.511], [6.813, 2.824, 23.373], [1.834, 9.896, 16.625], [1.091, 5.875, 18.307], [5.386, 3.228, 20.016], [3.126, 4.548, 15.074], [5.421, 0.908, 15.145], [5.01, 6.908, 16.297], [1.924, 9.746, 20.081], [7.6, 6.168, 14.007], [6.198, 7.67, 14.714], [5.598, 2.749, 16.29], [8.538, 10.008, 16.217], [8.662, 3.746, 16.287], [2.364, 7.322, 14.986], [0.41, 5.667, 16.406], [3.33, 8.336, 16.32], [5.016, 4.535, 17.906], [7.61, 6.598, 16.551], [1.586, 5.618, 14.244], [7.429, 4.728, 18.76], [0.911, 1.29, 13.718], [7.027, 1.533, 14.052], [9.021, 5.569, 15.651], [3.538, 3.515, 16.573], [8.12, 10.297, 12.558]]}, "structure_after_r2SCAN": {"cell_angstrom": [10.5, 10.5, 30.0], "elements": "Si Si O O Si O Si O Si Si O O O O O O Si O O Si O O Si O O O O O Si O O O O Si O O Si Si O O Si O Si Si O O Si Si O O O O O O Si O O O O O O O Si O O Si O Si Si O O Si O O O O O O Hf O Hf O O O Hf O O O O O O O Hf O O Hf O O O Hf O Hf Hf Hf Hf O Hf O Hf Hf O Hf O O O O O Hf O O Hf Hf O O Hf Hf O O O O O O O O O Hf Hf O O O Hf O Hf Hf O Sn O O Zr O O O Zr O Sn O O O Sn O O Zr O O O Sn Zr O", "tags": "010100001110000111011110010011111110011000011100010101100011100111101110222111122111211111221222111121221221211221212112212121111211122211211112111111111111111111111111", "positions_angstrom": [[4.026, 0.804, 6.357], [8.785, 4.751, 10.432], [7.85, 9.579, 5.511], [8.065, 6.097, 9.93], [6.425, 9.243, 6.269], [7.815, 1.216, 8.725], [9.622, 6.257, 6.186], [5.628, 2.714, 9.004], [4.957, 7.982, 11.203], [2.514, 2.613, 10.838], [1.938, 5.658, 12.259], [0.784, 2.546, 5.666], [5.471, 4.987, 5.717], [0.204, 5.222, 5.486], [9.85, 6.064, 7.805], [6.015, 7.653, 10.017], [7.003, 2.207, 9.757], [1.95, 9.884, 9.728], [6.724, 6.075, 7.778], [6.572, 6.29, 9.366], [10.182, 4.387, 9.758], [3.465, 3.848, 10.393], [0.143, 2.66, 12.95], [9.876, 7.841, 5.839], [8.093, 5.905, 5.677], [4.63, 9.569, 11.023], [2.8, 4.302, 5.605], [1.184, 4.244, 7.679], [8.891, 6.447, 12.832], [6.83, 1.568, 11.254], [1.616, 6.075, 9.501], [2.017, 1.984, 9.447], [9.12, 2.273, 12.486], [4.666, 4.007, 9.308], [5.587, 5.153, 9.947], [3.598, 0.368, 7.89], [8.024, 10.09, 8.634], [2.115, 6.596, 10.961], [5.483, 7.662, 12.725], [4.524, 2.376, 6.201], [1.084, 0.961, 5.969], [5.212, 10.276, 5.885], [9.383, 9.387, 6.081], [8.91, 9.354, 11.515], [0.114, 3.925, 13.995], [3.534, 1.547, 11.497], [1.238, 4.073, 6.067], [2.177, 0.593, 8.679], [4.113, 4.438, 7.858], [4.72, 0.199, 13.338], [6.049, 7.687, 5.87], [3.628, 7.123, 10.869], [2.629, 0.649, 5.488], [8.212, 9.432, 10.075], [7.763, 1.347, 12.596], [6.734, 9.429, 7.871], [9.28, 9.691, 7.686], [1.032, 0.646, 7.557], [7.859, 3.517, 10.079], [1.221, 2.967, 11.746], [1.13, 7.851, 11.238], [10.432, 10.447, 5.388], [4.257, 4.004, 6.3], [10.026, 6.475, 14.024], [9.173, 5.128, 11.949], [1.354, 9.428, 11.162], [10.382, 10.022, 11.4], [0.467, 5.274, 8.699], [3.846, 0.063, 12.034], [8.852, 7.836, 12.051], [2.381, 9.881, 12.343], [6.55, 6.152, 6.184], [5.243, 9.404, 23.58], [7.709, 7.984, 22.237], [2.694, 9.527, 23.693], [10.025, 0.532, 15.996], [8.917, 2.475, 20.718], [10.108, 9.278, 19.97], [1.601, 0.803, 15.315], [10.216, 9.555, 23.736], [9.545, 0.98, 23.383], [4.989, 0.843, 18.265], [0.035, 7.745, 21.769], [8.263, 1.664, 18.285], [9.312, 4.318, 23.25], [1.422, 2.391, 16.47], [9.554, 8.671, 17.608], [4.98, 9.089, 15.443], [5.058, 4.7, 21.555], [0.042, 0.75, 21.688], [2.805, 6.185, 23.621], [7.733, 4.132, 22.066], [4.064, 1.065, 20.05], [0.308, 2.644, 23.53], [8.178, 6.01, 23.711], [6.465, 9.589, 22.01], [4.975, 9.61, 20.258], [0.244, 0.854, 18.598], [5.06, 7.596, 21.47], [9.999, 2.381, 17.228], [5.273, 0.928, 21.774], [3.613, 7.768, 19.815], [3.948, 7.867, 23.132], [1.638, 2.64, 22.004], [6.03, 9.558, 18.426], [2.461, 7.894, 21.717], [1.35, 9.59, 22.087], [4.776, 6.202, 19.219], [4.0, 0.68, 23.384], [9.185, 0.724, 19.879], [-0.049, 4.521, 21.555], [9.37, 7.659, 23.288], [0.118, 6.07, 23.592], [7.539, 9.853, 19.973], [2.538, 4.432, 21.776], [7.764, 8.604, 14.796], [5.526, 1.371, 24.392], [3.883, 4.374, 19.651], [7.891, 6.201, 20.507], [8.396, 2.59, 24.092], [6.674, 5.959, 22.194], [8.899, 4.396, 19.958], [7.784, 0.5, 22.662], [10.346, 3.849, 18.6], [4.068, 4.568, 23.286], [6.208, 5.896, 17.671], [9.959, 6.286, 19.143], [4.322, 8.574, 18.062], [2.263, 6.048, 19.998], [3.224, 2.644, 23.455], [6.945, -0.073, 16.786], [1.987, 7.504, 17.925], [3.502, 1.37, 15.376], [5.296, 6.396, 23.568], [2.478, 0.776, 21.863], [1.431, 6.094, 22.023], [6.358, 2.558, 17.996], [2.679, 2.556, 20.109], [5.756, 3.923, 24.072], [2.611, 4.374, 17.972], [0.955, 9.433, 18.325], [7.018, 7.742, 18.368], [8.742, 7.823, 19.49], [6.585, 2.437, 23.152], [2.008, 9.698, 16.547], [1.072, 5.625, 18.132], [5.24, 2.725, 19.791], [3.069, 4.383, 14.907], [5.489, 0.654, 15.051], [5.025, 6.613, 16.153], [2.293, 9.619, 19.845], [7.583, 6.011, 13.71], [6.223, 7.385, 14.567], [5.573, 2.444, 16.18], [8.649, 9.656, 16.122], [8.733, 3.344, 16.085], [2.416, 7.256, 14.86], [0.422, 5.469, 16.238], [3.413, 8.092, 16.299], [4.986, 4.164, 17.746], [7.619, 6.046, 16.266], [1.594, 5.599, 14.2], [7.371, 4.314, 18.604], [0.795, 1.364, 13.664], [7.005, 1.503, 14.008], [9.119, 5.105, 15.318], [3.507, 3.263, 16.346], [8.152, 10.272, 12.581]]}, "run_times": ["melt and quench of 2 cells with the learned potential PET-MAD, 64 runs (168 atoms): 2,034 to 7,077 s each on 4 vCPUs (AMD EPYC, Intel Xeon).", "r²SCAN relaxation, 127 runs (168 atoms): 129 to 1,223 s each on 16 vCPUs (AMD EPYC, Intel Xeon).", "HSE06 single point, 4 runs (168 atoms): 592 to 696 s each on 16 vCPUs (AMD EPYC, Intel Xeon)."]}